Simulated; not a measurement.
{"formula": "ZrSnS3", "space_group": "Pnma", "property": "relaxed structure and ground state", "method": {"name": "r²SCAN+rVV10", "program": "dft", "spin_orbit_shift_from": {"band gap": "r²SCAN+rVV10+SOC", "formation energy": "r²SCAN+rVV10+SOC"}, "in_general": "The crystal is relaxed with density functional theory in a plane-wave PAW code, using r²SCAN+rVV10, with spin. That is r²SCAN, a meta-GGA functional, with the nonlocal rVV10 term for dispersion forces. DFT starts from a learned potential's guess (PET-MAD or PET-OMat) where that lies near the starting structure, and from the starting structure too where the guess goes far. A few collinear magnetic orders are tried wherever a moment survives, and the relaxation keeps the starting symmetry unless such an order lowers it. All this is at 0 K, for perfectly ordered crystals, without zero-point energy, spin–orbit coupling or a Hubbard U."}, "values": {"volume_Å3_per_atom": 23.98, "density_g_per_cm3": 4.24, "formation_energy_eV_per_atom": -1.301, "cohesive_energy_eV_per_atom": 5.04, "band_gap_eV": 1.13, "least_direct_gap_eV": 1.13, "formation_energy_with_spin_orbit_eV_per_atom": -1.297, "band_gap_with_spin_orbit_eV": 1.13, "magnetic_order": "none"}, "structure": {"cell": {"a": 9.303, "b": 3.728, "c": 13.83}, "sites": [["Zr", "4c", 0.1622, 0.25, 0.0484], ["Sn", "4c", 0.0445, 0.25, 0.6715], ["S", "4c", 0.0113, 0.25, 0.8921], ["S", "4c", 0.1702, 0.25, 0.4928], ["S", "4c", 0.2719, 0.25, 0.2167]], "relaxed_in": "r²SCAN+rVV10", "starting_structure": "a measured one from the Crystallography Open Database", "before_relaxation": {"space_group": "Pnma", "cell": {"a": 9.188, "b": 3.717, "c": 13.839}, "sites": [["Zr", "4c", 0.1638, 0.25, 0.0495], ["Sn", "4c", 0.0367, 0.25, 0.6715], ["S", "4c", 0.0123, 0.25, 0.8924], ["S", "4c", 0.1682, 0.25, 0.4918], ["S", "4c", 0.2742, 0.25, 0.2166]]}}, "measured": ["Measured at 295 K: a = 9.188 Å, b = 3.717 Å and c = 13.839 Å (Meetsma et al., Acta Crystallographica C, 1993; COD 2001131). The relaxed volume is 1.5% larger. In the measured cell, the relaxed fractional coordinates put every atom within 0.08 Å of its measured place."], "notes_on_the_results": {"notes": ["Relaxed ZrSnS₃: space group Pnma, 20 atoms in the primitive cell, 23.98 Å³ per atom, 4.24 g/cm³", "Neighbours: Zr has 6 S at 2.54 to 2.60 Å [ZrS₆ octahedron, angles 86 to 95°]. Sn has 4 S (2 at 2.60, 1 at 2.73 and 1 at 3.07 Å) [SnS₄, all to one side, with angles of 80, 86, 91 and 160°; 2 more S at 3.55 Å]. S1 has 3 Zr (1 at 2.58 and 2 at 2.60 Å) and 1 Sn at 3.07 Å. S2 has 2 Zr at 2.55 Å and 1 Sn at 2.73 Å. S3 has 1 Zr at 2.54 Å and 2 Sn at 2.60 Å. The shortest Zr–Sn distance is 3.72 Å, Zr–Zr 3.73 Å and Sn–Sn 3.73 Å.", "The strongest bonds, judged by their lengths, form chains, and the shortest contact between those is Sn–S at 3.07 Å.", "DFT ends in this structure both from the starting structure and from a learned potential's guess.", "Formation energy: −1.301 eV per atom, from ω-Zr (space group P6/mmm, lower in r²SCAN+rVV10 than its usual form), grey Sn (space group Fd-3m) and orthorhombic S₈ (space group Fddd).", "Magnetism: no moments survive from a start with parallel spins.", "Band gap (r²SCAN+rVV10): 1.13 eV, direct, at a point near k = (0.2, 0, 0). Here k is in the reciprocal axes of the conventional cell.", "Band gap in r²SCAN+rVV10, with spin–orbit coupling: 1.13 eV, against 1.13 eV without it. With it the gap is direct, or nearly so.", "In r²SCAN+rVV10 the coupling raises the formation energy by 0.004 eV per atom, to −1.297."]}, "run_times": {"this_calculation": ["r²SCAN+rVV10 single point, 3 runs (20 atoms): from 17 s (16 k-points) to 23 s (20 k-points, spin-polarised) on 4 vCPUs (Intel Xeon), summing to 62 s.", "r²SCAN+rVV10 relaxation, 4 runs (20 atoms): from 8 s (16 k-points, 5 steps) to 13 s (20 k-points, 8 steps) on 16 vCPUs (AMD EPYC), summing to 43 s.", "r²SCAN+rVV10 single point with band energies, 2 runs (20 atoms, 20 k-points): 6 s (bands at 14 k-points) and 15 s (bands at 93 k-points) on 16 vCPUs (AMD EPYC).", "r²SCAN+rVV10+SOC single point with band energies (20 atoms, 16 k-points, bands at 14 k-points): 18 s on 16 vCPUs (AMD EPYC).", "Together these used 26 vCPU-minutes."]}}